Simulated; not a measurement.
{"material": "amorphous C₆₁H₃₉ at 1.654 g/cm³", "family": "covalent amorphous films", "design": {"base": "C", "second": "H", "second_percent": 39, "third": null, "third_percent": 0, "fourth": null, "fourth_percent": 0, "packing": 65}, "nominal_atomic_percent": {"C": 61.0, "H": 39.0}, "method": "One cell of this glass, which learned potentials quenched from the melt and DFT then relaxed. One cell's values scatter about the glass's. Springs hindered gas molecules from forming while it was hot, and where there is Si they also hinder any O from bonding to C or H. The density is an input. So fast a quench leaves far more dangling bonds than a real film has, and the composition may really crystallise or unmix. VASP then calculated the cells in r²SCAN+rVV10 at one k-point, without spin. A cell counts as relaxed if no force is over 0.15 eV/Å. A learned potential proposes how the ions follow a strain or a field, and directions in which it slides are pinned. That can leave one cell's modulus a fifth too high. The moduli are Voigt's averages, an upper bound. Neighbours are counted within 0.4 Å of the sum of their covalent radii but not across four-membered rings, and their means are over the atoms other than hydrogen. The mean bond length averages each kind of bond's median, and leaves out bonds to hydrogen. The formation energy is from the elements' crystals and molecules, whose runs had their own cutoff and k-meshes, with no correction. The electrons' responses are plain r²SCAN's. The spectrum is of independent electrons on a finer mesh, with the empty bands raised by HSE06's shift. The index is at 633 nm, from ε∞ in a finite field, with that spectrum's dispersion. A defect's absorption can pull a cell's index below √ε∞.", "check_against_measurements": {"summary": "Against measurements on deposited films, at their measured densities, this method's mean error, and its root-mean-square error in a change, were: Young's modulus 15% high and 31% (9 cases, and 4 with no value); index 31% high and 76% (10 cases, and 7 with no value); dielectric constant κ 4% low and 23% (13 cases, and 1 with no value). Over amorphous materials of all sorts, they were 1% high and 2% for 50 bond lengths, and 1% high and 13% for 53 coordination numbers. The index did no better than predicting no change. No formation energy or thermal conductivity was compared.", "properties": {"Young's modulus": {"bar": "missed, with an error in a change of 31%, against a bar of 22% and 143% for predicting no change", "least_change_taken_as_resolved": "37%"}, "dielectric constant κ": {"bar": "missed, with an error in a change of 23%, against a bar of 15% and 40% for predicting no change", "least_change_taken_as_resolved": "27%"}, "mean bond length": {"bar": "missed, with an error in a change of 2.7% among films, against a bar of 2% and 22% for predicting no change", "least_change_taken_as_resolved": "4%"}, "mean coordination number": {"bar": "missed, with an error in a change of 13% (15% among films), against a bar of 10% and 69% for predicting no change", "least_change_taken_as_resolved": "17%"}}, "failed": {"refractive index": "an error in a change of 76%, against a bar of 3.5% and 18% for predicting no change"}}, "atoms_in_the_cell": {"C": 85, "H": 54}, "density_g_per_cm3": 1.654, "youngs_modulus_gpa": 83.498, "mean_coordination": 3.224, "mean_bond_length_angstrom": 1.422, "formation_energy_ev_per_atom": 0.128, "pressure_gpa": 4.692, "bulk_modulus_gpa": 78.564, "shear_modulus_gpa": 31.56, "failures": [], "structure_from_the_learned_potential": {"cubic_cell_side_angstrom": 10.259, "positions_angstrom": {"C": [[9.885, 2.538, 6.936], [9.821, 2.947, 5.468], [9.418, 3.275, 2.625], [6.783, 8.577, 3.451], [9.635, 8.822, 4.346], [0.24, 5.129, 10.078], [1.062, 3.979, 10.226], [4.565, 2.954, 9.162], [9.12, 6.498, 4.116], [5.739, 10.164, 10.003], [2.55, 0.468, 4.712], [5.118, 4.32, 9.491], [2.715, 1.686, 0.097], [6.099, 9.936, 1.064], [3.197, 2.812, 9.767], [7.822, 9.184, 2.653], [2.3, 9.393, 6.693], [4.558, 10.003, 5.976], [9.132, 4.995, 10.206], [9.185, 7.554, 4.957], [6.344, 10.104, 7.67], [0.542, 9.328, 4.893], [8.315, 6.098, 9.987], [0.92, 0.441, 2.93], [3.502, 2.639, 6.621], [1.415, 1.698, 0.835], [1.602, 5.88, 2.538], [6.433, 4.545, 9.897], [2.16, 6.438, 9.603], [0.392, 0.789, 0.196], [4.468, 7.722, 3.161], [0.807, 6.39, 9.868], [6.751, 10.255, 8.996], [10.239, 7.53, 9.967], [8.876, 1.566, 7.424], [5.843, 7.849, 2.803], [9.982, 4.412, 5.225], [0.644, 5.246, 6.044], [6.605, 9.136, 4.837], [4.38, 10.159, 9.634], [3.933, 2.551, 5.077], [6.169, 6.91, 9.257], [9.512, 3.065, 1.255], [8.668, 4.299, 3.173], [2.396, 4.013, 9.791], [1.766, 4.638, 6.866], [8.4, 10.253, 0.499], [9.664, 0.253, 1.038], [9.116, 0.839, 8.562], [3.55, 7.402, 2.239], [4.316, 5.427, 9.254], [6.948, 5.869, 9.773], [6.461, 4.681, 5.638], [3.344, 3.972, 4.891], [1.706, 1.377, 2.261], [5.333, 5.38, 5.552], [9.129, 9.381, 3.129], [0.073, 8.247, 7.104], [8.894, 7.377, 9.959], [4.273, 5.147, 4.545], [4.015, 9.844, 8.34], [1.299, 0.029, 4.21], [7.247, 3.529, 0.22], [9.071, 7.651, 6.45], [2.793, 3.863, 6.231], [4.855, 6.696, 9.015], [7.425, 9.765, 1.417], [4.705, 2.779, 7.593], [0.573, 2.927, 0.703], [2.093, 7.329, 2.489], [7.338, 4.741, 6.826], [0.171, 0.935, 9.131], [9.206, 5.037, 4.274], [8.083, 0.258, 9.412], [3.134, 1.633, 4.19], [5.351, 9.915, 4.874], [3.138, 10.065, 5.783], [2.912, 5.282, 9.474], [2.732, 2.035, 2.924], [1.117, 8.682, 6.111], [9.98, 10.206, 2.364], [2.69, 9.425, 7.997], [5.023, 9.876, 7.333], [8.568, 3.768, 0.4], [3.359, 0.33, 0.344]], "H": [[5.331, 9.778, 1.796], [8.258, 8.235, 9.916], [2.844, 1.834, 6.974], [7.042, 5.561, 7.466], [4.689, 4.965, 3.552], [8.793, 6.714, 6.916], [2.633, 7.398, 9.502], [9.777, 3.422, 7.582], [8.885, 2.618, 5.012], [2.198, 5.238, 1.893], [7.272, 3.822, 7.414], [6.094, 7.509, 1.805], [2.539, 9.865, 0.41], [5.266, 3.631, 7.246], [3.901, 7.135, 1.244], [3.634, 6.018, 4.466], [0.417, 8.518, 9.952], [7.904, 4.781, 2.576], [2.252, 5.515, 7.327], [2.549, 3.994, 4.142], [1.853, 7.833, 3.423], [1.05, 6.022, 5.392], [0.971, 1.378, 8.566], [1.558, 7.866, 1.703], [3.212, 2.871, 2.426], [5.334, 1.911, 7.428], [6.614, 7.864, 9.036], [4.241, 7.499, 8.643], [4.915, 10.192, 3.927], [9.11, 6.783, 3.068], [5.095, 6.07, 6.359], [6.807, 2.606, 0.573], [6.541, 8.348, 5.594], [3.772, 0.366, 1.35], [5.214, 2.199, 9.593], [7.075, 10.192, 6.887], [1.58, 7.755, 5.717], [6.708, 3.965, 4.859], [8.382, 4.851, 6.566], [2.008, 9.121, 8.776], [5.017, 2.475, 4.943], [0.346, 2.369, 4.961], [0.004, 2.921, 3.193], [7.497, 9.723, 5.08], [0.565, 5.784, 2.235], [1.383, 4.11, 7.732], [0.631, 2.177, 7.125], [8.242, 8.328, 6.658], [4.148, 8.009, 4.156], [0.067, 5.794, 6.786], [10.055, 9.091, 7.728], [7.874, 1.653, 7.031], [1.666, 5.492, 3.547], [0.533, 7.513, 7.755]]}}, "structure_relaxed_by_dft": {"cubic_cell_side_angstrom": 10.259, "positions_angstrom": {"C": [[10.178, 2.238, 6.752], [10.038, 2.879, 5.368], [9.265, 3.233, 2.613], [6.695, 8.6, 3.423], [9.597, 8.801, 4.324], [0.073, 5.225, 10.036], [0.87, 4.054, 10.113], [4.42, 3.043, 9.166], [9.069, 6.436, 4.11], [5.667, 0.023, 10.017], [2.485, 0.545, 4.716], [4.952, 4.418, 9.493], [2.595, 1.794, 0.122], [6.019, 10.056, 1.081], [3.038, 2.896, 9.732], [7.756, 9.202, 2.637], [2.215, 9.482, 6.726], [4.485, 10.011, 5.988], [8.958, 5.113, 10.216], [9.161, 7.52, 4.924], [6.263, 10.167, 7.672], [0.488, 9.34, 4.881], [8.141, 6.219, 10.01], [0.852, 0.489, 2.934], [3.583, 2.7, 6.507], [1.286, 1.805, 0.86], [1.557, 5.769, 2.565], [6.249, 4.665, 9.949], [2.008, 6.532, 9.584], [0.319, 0.854, 0.205], [4.356, 7.727, 3.181], [0.65, 6.488, 9.859], [6.681, 0.1, 8.999], [10.086, 7.635, 9.956], [8.983, 1.509, 7.312], [5.724, 7.902, 2.782], [9.977, 4.379, 5.258], [0.64, 5.246, 6.056], [6.551, 9.126, 4.83], [4.292, 0.023, 9.653], [4.077, 2.514, 4.996], [6.005, 7.003, 9.196], [9.356, 3.138, 1.2], [8.562, 4.232, 3.23], [2.206, 4.094, 9.716], [1.97, 4.745, 6.658], [8.321, 0.086, 0.5], [9.592, 0.295, 1.04], [9.09, 0.865, 8.524], [3.416, 7.382, 2.285], [4.147, 5.514, 9.212], [6.765, 5.995, 9.804], [6.925, 4.305, 5.971], [3.772, 4.018, 4.742], [1.595, 1.475, 2.287], [5.907, 5.123, 5.711], [9.067, 9.377, 3.11], [0.026, 8.228, 7.087], [8.735, 7.492, 9.943], [4.984, 4.974, 4.562], [3.926, 9.922, 8.375], [1.247, 0.069, 4.204], [7.064, 3.663, 0.293], [9.058, 7.571, 6.42], [2.99, 3.953, 6.002], [4.694, 6.774, 8.929], [7.351, 9.843, 1.421], [4.679, 2.817, 7.609], [0.384, 3.008, 0.652], [1.969, 7.246, 2.584], [7.685, 4.36, 7.238], [0.128, 0.974, 9.135], [9.146, 4.981, 4.341], [8.017, 0.36, 9.397], [3.076, 1.709, 4.188], [5.298, 9.928, 4.895], [3.069, 10.165, 5.818], [2.743, 5.37, 9.422], [2.63, 2.129, 2.934], [1.073, 8.717, 6.109], [9.912, 10.232, 2.359], [2.594, 9.496, 8.034], [4.946, 9.902, 7.358], [8.4, 3.897, 0.424], [3.266, 0.446, 0.376]], "H": [[5.246, 9.906, 1.818], [8.097, 8.349, 9.873], [2.858, 1.919, 6.81], [7.467, 5.291, 7.752], [5.518, 4.602, 3.677], [8.841, 6.589, 6.834], [2.503, 7.488, 9.521], [0.223, 2.993, 7.49], [9.177, 2.435, 4.862], [2.169, 5.203, 1.859], [7.403, 3.537, 7.905], [5.937, 7.588, 1.761], [2.451, 9.966, 0.436], [5.321, 3.631, 7.306], [3.739, 7.126, 1.274], [4.566, 5.939, 4.29], [0.277, 8.619, 9.923], [7.772, 4.736, 2.679], [2.47, 5.687, 6.968], [3.161, 4.21, 3.86], [1.745, 7.69, 3.556], [0.83, 6.135, 5.45], [0.931, 1.433, 8.583], [1.376, 7.803, 1.847], [3.122, 2.943, 2.408], [5.28, 1.916, 7.528], [6.466, 7.935, 8.905], [4.08, 7.54, 8.478], [4.864, 10.204, 3.94], [9.04, 6.685, 3.046], [5.67, 5.902, 6.441], [6.632, 2.733, 0.653], [6.495, 8.313, 5.568], [3.682, 0.471, 1.384], [5.059, 2.312, 9.654], [6.986, 0.007, 6.88], [1.6, 7.813, 5.731], [7.139, 3.495, 5.273], [8.76, 4.282, 7.102], [1.916, 9.181, 8.813], [5.125, 2.197, 4.87], [0.661, 2.553, 4.798], [10.119, 2.82, 3.123], [7.459, 9.694, 5.066], [0.515, 5.639, 2.28], [1.74, 4.23, 7.584], [0.762, 1.539, 6.701], [8.181, 8.185, 6.657], [4.051, 7.99, 4.193], [0.133, 5.618, 6.952], [9.963, 9.071, 7.696], [8.029, 1.647, 6.816], [1.68, 5.327, 3.553], [0.514, 7.52, 7.748]]}}, "run_times": ["melt and quenches on learned NEPs in LAMMPS, and an anneal on PET-MAD-S 1.6, 6 runs (138 to 139 atoms): 8,185 to 9,519 s each on 4 vCPUs (AMD EPYC).", "r²SCAN+rVV10 relaxation in VASP, 5 runs (138 to 139 atoms): 390 to 1,040 s each on 16 vCPUs (AMD EPYC, Intel Xeon).", "a step, with no result, 4 runs: 36 to 159 s each on 16 vCPUs (AMD EPYC, Intel Xeon).", "r²SCAN+rVV10 elastic constants in VASP, 5 runs (138 to 139 atoms): 616 to 1,527 s each on 16 vCPUs (AMD EPYC, Intel Xeon).", "HSE06 levels in VASP, 4 runs (138 to 139 atoms): 66 to 559 s each on 16 vCPUs (AMD EPYC, Intel Xeon).", "r²SCAN optical spectrum in VASP, 4 runs (138 to 139 atoms): 327 to 1,404 s each on 16 vCPUs (AMD EPYC)."]}